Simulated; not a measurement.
{"step": "(CH3)3CNH2* → CH3C(CH2)(CH3)NH2* + H*", "face": "Co(0001)", "about": "Part of a network of reactions for the thermal atomic layer deposition of Co on itself. The slab was cut from the crystal at rev-vdW-DF2's lattice (a = 2.478, c = 4.003 Å), and is 6.0 Å thick, with its lowest 50% of atoms held. It's a magnet in rev-vdW-DF2, with up to 1.7 μB on an atom, and the learned potentials that proposed its structures take no spin. In rev-vdW-DF2's tests of this slab with Cl, CO and an adatom, a finer k-mesh than the energies' moved an energy of adsorption by up to 0.02 eV (1.2%), a wider cell (where the site was the same) by 0.01 eV (0.7%), and more held layers by 0.02 eV (0.9%), where the percentages are of those energies' mean size. r²SCAN+rVV10 makes the clean slab a stronger magnet than rev-vdW-DF2 does (1.80 μB an atom against 1.67), and can stand apart on it: counted from CH₄ and H₂, it puts a C atom 0.67 eV higher, against at most 0.13 on the pure metals without spin.", "method": "Plane-wave PAW DFT in our DFT code. rev-vdW-DF2 made the structures and vibrations, from starts that learned potentials proposed, and r²SCAN+rVV10, optB88-vdW and RPBE are single points on those structures. optB88-vdW is close kin to rev-vdW-DF2, so their agreement shows little, and RPBE has no dispersion, so it binds large fragments too weakly. A star marks what is adsorbed. Each fragment is alone in its cell on a clean face, where a film that grows is crowded and rough. Energies are electronic, with no zero-point energy unless they say so. The slab is Co64, with its lowest 32 atoms held, in a cell of 0.85 nm² by 25 Å, with a dipole correction. Its k-mesh is 2×2 shifted for structures and 3×3 shifted for energies, which are extrapolated from a Gaussian smearing of 0.2 eV. Each energy had a search for lower electronic states. rev-vdW-DF2's also tested for a magnet, and the other methods have spin only where it found one. Wavenumbers are with the slab held still, so by the reduced mass the stretch of a bond to one of its atoms is too low, by up to about half where that atom is much the lighter. Reactants and products are each at their lowest found, and apart, from runs that aren't among those timed here. Free molecules and solids were relaxed in rev-vdW-DF2 too, in cells and meshes of their own, and each method has one cutoff for them and the slab. Atoms count as bonded within 1.22 times the sum of their covalent radii plus 0.1 Å, and hollows of different stacking aren't told apart.", "search": "The learned potential PET-MAD began 18 scans and 40 guesses with the bonds half made, and refined the lowest, which it also tried at 24 other places. Another learned potential climbed from 32 copies of the lowest tops. DFT tried 2 of the lowest paths, and a lower one may exist. Moves between sites and conformers are taken to be faster than the step. One calculator jumped between all these structures, which is the likely cause of any warning on its trajectory's energy.", "known_errors": ["Against 15 barriers of small molecules on Ru, Rh, Ir and NiAl, derived from measurements (three are those of functionals that match molecular beams, one of them RPBE), the mean absolute error was 0.41 eV (46% of the mean size) in rev-vdW-DF2, 0.50 (55%) in r²SCAN+rVV10, 0.35 (39%) in optB88-vdW and 0.16 (18%) in RPBE. On average rev-vdW-DF2 put the 7 from the gas 0.56 eV (77%) too low, the 5 splittings on the surface 0.29 eV (31%) too low and the 3 recombinations 0.28 eV (22%) too high. In rev-vdW-DF2, 29 differences between them of over 0.2 eV (0.87 on average) were 58% off, and 86% had the right sign. So rev-vdW-DF2 missed our pass mark (0.2 eV and 25%, with differences under 50% off and 85% right in sign). RPBE met it. Trends between faces are barely tested. No measured case had a halogen, a precursor or a large ligand, or was on Mo or a silicide.", "A random 162 steps were searched again on PET-MAD alone, about three times as hard and from another seed. In rev-vdW-DF2 its top was over 0.1 eV lower (about 14% of a typical barrier) in 24, and that much higher in 11. Only 10 of the lower ones were converged saddles that lead to the products, and those were at most 0.5 eV lower.", "As a test of the program alone, VASP made r²SCAN+rVV10 single points on the same structures for 1099 steps of smaller fragments without spin. Its barriers differed from our DFT code's by a mean 0.004 eV (0.6% of their mean size), and by at most 0.03."], "outcome": "The top is a saddle that was converged on DFT's forces, with a negative curvature along its mode. DFT relaxations from its two sides gave the structures before and after it. Those could stop at 0.05 eV/Å, so either may be a shelf and no true minimum.", "top_above_the_reactants_eV": {"rev-vdW-DF2": 0.83, "r²SCAN+rVV10": 0.93, "optB88-vdW": 0.94, "RPBE": 1.17, "range": "0.34 eV, 35% of their mean size (0.11 eV without RPBE)"}, "top_above_the_free_molecule_eV": {"rev-vdW-DF2": -0.3, "r²SCAN+rVV10": -0.35, "optB88-vdW": -0.27, "RPBE": 1.05, "range": "1.40 eV, 284% of their mean size (0.08 eV without RPBE)", "signs": "differ, but only by RPBE's"}, "reaction_energy_eV": {"rev-vdW-DF2": 0.1, "r²SCAN+rVV10": 0.05, "optB88-vdW": 0.23, "RPBE": 0.54, "range": "0.49 eV, 213% of their mean size (0.18 eV without RPBE)", "signs": "agree"}, "rates": {"about": "By transition-state theory, at kT/h over the highest in free energy of the top and the two sides, with no tunnelling, diffusion or count of equivalent paths. Where two fragments meet, a constant is per site, and is to be multiplied by both coverages. The adsorbate's atoms vibrate harmonically on a rigid slab, with imaginary modes and those under 50 cm⁻¹ raised to that, which understates the entropy of what is loosely bound.", "°C": [200, 300, 400], "forward": {"rev-vdW-DF2_zero_point_change_to_the_top_eV": -0.17, "rev-vdW-DF2_prefactor_over_the_top_at_300_°C_per_s": "1.2e+12", "log10_rate_constant_per_s": {"rev-vdW-DF2": [5.0, 6.2, 7.2], "r²SCAN+rVV10": [3.9, 5.4, 6.4], "optB88-vdW": [3.8, 5.3, 6.4], "RPBE": [1.4, 3.3, 4.7], "range": [3.6, 2.9, 2.5], "range_without_RPBE": [1.2, 0.9, 0.8]}}, "backward": {"rev-vdW-DF2_zero_point_change_to_the_top_eV": -0.01, "rev-vdW-DF2_prefactor_over_the_top_at_300_°C_per_s": "1.5e+13", "log10_rate_constant_per_s": {"rev-vdW-DF2": [5.5, 6.9, 7.9], "r²SCAN+rVV10": [3.9, 5.5, 6.7], "optB88-vdW": [5.7, 7.1, 8.0], "RPBE": [6.5, 7.7, 8.6], "range": [2.6, 2.2, 1.9], "range_without_RPBE": [1.8, 1.6, 1.3]}}, "from_the_gas": {"about": "Of an ideal gas that is trapped at every collision, and then either leaves or takes this step, on 15 sites a nm².", "collisions_per_site_and_s_at_10_Pa": [9400.0, 8600.0, 7900.0], "log10_chance_per_collision": {"rev-vdW-DF2": [-0.9, -1.5, -1.9], "r²SCAN+rVV10": [-0.5, -1.2, -1.6], "optB88-vdW": [-1.2, -1.8, -2.2], "RPBE": [-15.3, -13.4, -12.1], "range": [14.8, 12.2, 10.5], "range_without_RPBE": [0.7, 0.6, 0.6]}}}, "in_rev-vdW-DF2": {"apart": {"(CH3)3CNH2*": "N to 1 Co", "CH3C(CH2)(CH3)NH2*": "C to 2 Co; H to 1 Co; N to 1 Co", "H*": "H to 3 Co"}, "along_the_path": {"before": {"eV_against_the_top_on_the_structures_mesh": -0.81, "parting_C10–H11_Å": 1.11, "bonded": "N to 1 Co"}, "top": {"eV_against_the_top_on_the_structures_mesh": 0.0, "parting_C10–H11_Å": 1.58, "bonded": "C to 1 Co; H to 1 Co; N to 1 Co"}, "after": {"eV_against_the_top_on_the_structures_mesh": -0.6, "parting_C10–H11_Å": 2.79, "bonded": "C to 2 Co; H to 3 Co; H to 1 Co; N to 1 Co"}}, "at_the_top": {"bonds_to_the_slab_Å": {"C10–Co(s)": [2.15], "H11–Co(s)": [1.57], "N14–Co(s)": [2.09]}, "own_bonds_Å": {"C1–C5": 1.53, "C5–C6": 1.54, "C5–C10": 1.53, "C5–N14": 1.5}, "bader_charge_e": -0.16, "bader_charges_e": {"C1": 0.01, "C5": 0.32, "C6": 0.02, "C10": -0.17, "N14": -0.98}, "work_function_eV": {"clean": 5.21, "with_it": 3.75}, "d_band_centre_of_the_bonded_atoms_when_clean_eV": -1.39, "moment_of_the_cell_μB": {"clean": 106.89, "with_it": 105.9}, "largest_move_of_a_slab_atom_Å": 0.13, "wavenumbers_cm-1": "931i 75 90 93 136 193 208 235 284 349 367 409 459 498 548 562 719 750 887 898 924 968 996 1042 1070 1093 1160 1212 1299 1349 1366 1386 1406 1426 1443 1449 1566 1659 2850 2913 2931 2960 2988 2996 3011 3016 3291 3364", "structure_Å": "C1 0.00 0.00 3.22; H2 0.06 -0.95 3.76; H3 -0.52 -0.19 2.26; H4 -0.64 0.69 3.80; C5 1.39 0.59 3.01; C6 2.01 0.94 4.38; H7 3.01 1.38 4.25; H8 1.38 1.65 4.93; H9 2.13 0.03 4.99; C10 2.33 -0.37 2.28; H11 1.37 -0.99 1.18; H12 3.36 0.02 2.27; H13 2.35 -1.35 2.79; N14 1.26 1.85 2.21; H15 0.48 2.41 2.57; H16 2.10 2.42 2.35; Co(s) 2.38 -0.39 0.13; Co(s) 1.11 1.80 0.12"}}, "notes": ["No barrier was sought between the gas and its adsorbed state."], "run_times": ["a search for a fragment's poses with the learned potential PET-MAD (80 atoms): 1,235 s on 16 vCPUs (Intel Xeon).", "a search for a step's saddles with the learned potential PET-MAD (80 atoms): 1,087 s on 16 vCPUs (Intel Xeon).", "rev-vdW-DF2 search for a saddle and its ends in our DFT code, with the learned potential PET-MAD choosing the steps, 2 runs (80 atoms): 910 to 1,024 s each on 16 vCPUs (AMD EPYC).", "rev-vdW-DF2 relaxation of a slab in our DFT code (64 atoms): 82 s on 16 vCPUs (Intel Xeon).", "rev-vdW-DF2 single point on a slab in our DFT code, with a search for lower electronic states, 3 runs (64 to 80 atoms): 125 to 431 s each on 16 vCPUs (AMD EPYC, Intel Xeon).", "r²SCAN+rVV10 single point on a slab in our DFT code, with a search for lower electronic states, 2 runs (64 to 80 atoms): 301 to 307 s each on 16 vCPUs (AMD EPYC).", "optB88-vdW single point on a slab in our DFT code, with a search for lower electronic states, 2 runs (64 to 80 atoms): 136 to 230 s each on 16 vCPUs (AMD EPYC).", "RPBE single point on a slab in our DFT code, with a search for lower electronic states, 2 runs (64 to 80 atoms): 103 to 207 s each on 16 vCPUs (AMD EPYC, Intel Xeon).", "searches for saddles and their ends with a learned potential, and not DFT (80 atoms): 27 s on one shared H100.", "rev-vdW-DF2 force constants of an adsorbate by finite differences in our DFT code, 3 runs (80 atoms): 897 to 1,091 s each on 16 vCPUs (AMD EPYC, Intel Xeon)."]}